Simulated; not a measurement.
{"formula": "LaYBiTe", "space_group": "R3m", "property": "electric field gradients and quadrupole couplings", "method": {"name": "r²SCAN+rVV10", "program": "dft", "known_error": "In our tests on 74 crystals, 83 quadrupole couplings of various elements lay typically 10% from the measured ones, and within 25% four times in five, though small ones can be far off."}, "notes": ["The gradients are for atoms at rest. Vzz is the tensor's principal value of largest size. A coupling is the size of eQVzz/h, for the isotope's tabulated quadrupole moment Q (Stone, IAEA, INDC(NDS)-0833, 2021, and for Bi arXiv:2503.19488). The gradients are calculated with harder PAW data than usual, which can change the gradients at elements other than Bi by about a tenth.", "Spin–orbit coupling is left out, which can move the gradients at and beside Bi and Te. In our tests it moved some heavy elements' by next to nothing, and Bi's in Bi₂Se₃ by over half."], "caution": "Some of these results are doubtful; see the notes after them.", "values": {"sites": {"La": {"Vzz_1e21_V_per_m2": 0.48, "asymmetry": 0.0, "isotope": "139La", "quadrupole_coupling_size_MHz": 2.37, "highest_NQR_line_MHz": 0.507}, "Y": {"Vzz_1e21_V_per_m2": 0.02}, "Bi": {"Vzz_1e21_V_per_m2": 3.29, "asymmetry": 0.0, "Vzz_axis": "along c", "isotope": "209Bi", "quadrupole_coupling_size_MHz": 33.5, "highest_NQR_line_MHz": 5.59}, "Te": {"Vzz_1e21_V_per_m2": -2.76, "asymmetry": 0.0}}}, "structure": {"cell": {"a": 4.515, "c": 22.08}, "sites": [["La", "3a", 0, 0, 0], ["Y", "3a", 0, 0, 0.5017], ["Bi", "3a", 0, 0, 0.2461], ["Te", "3a", 0, 0, 0.756]], "relaxed_in": "r²SCAN+rVV10", "starting_structure": "a calculated one from the Alexandria database"}, "ground_state": {"method": "r²SCAN+rVV10", "program": "dft", "energy_above_hull_meV_per_atom": 16, "magnetic_order": "none"}, "notes_on_the_results": {"notes": ["By Löwdin's projections, Bi's p orbital along the axis of Vzz holds 1.30 electrons, and the two across it 1.30 each on average. These counts move charge from anions to cations, so they compare only between sites with like neighbours, and to about 0.03 electron. In our tests an imbalance of under 0.2 electron followed the gradient poorly.", "At La, Y and Te, a coarser mesh of k-points may change the gradient by up to a quarter, or by 0.04 × 10²¹ V/m² where it is small.", "At Y the asymmetry comes out as 0.00. Only Vzz is given as a value, and it shows only that the gradient is near zero, since in a metal so small a one may be mostly the k-mesh's noise."]}, "run_times": {"this_property": ["r²SCAN+rVV10 single point with electric field gradients, 2 runs (4 atoms, 800 eV cutoff): 32 s (2,916 k-points) and 67 s (8,000 k-points) on 16 vCPUs (AMD EPYC).", "r²SCAN+rVV10 single point (4 atoms, 1,728 k-points): 43 s on 4 vCPUs (AMD EPYC).", "Together these used 29 vCPU-minutes."]}}